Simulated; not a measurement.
{"formula": "ZnS", "space_group": "P3m1", "property": "electric field gradients and quadrupole couplings", "method": {"name": "r²SCAN", "program": "dft", "known_error": "In our tests on 74 crystals, 83 quadrupole couplings of various elements lay typically 10% from the measured ones, and within 25% four times in five, though small ones can be far off."}, "notes": ["The gradients are for atoms at rest. Vzz is the tensor's principal value of largest size. A coupling is the size of eQVzz/h, for the isotope's tabulated quadrupole moment Q (Stone, IAEA, INDC(NDS)-0833, 2021). A site's number counts its element's sites in the structure's order.", "The remaining notes are on the crystal's structure and ground state.", "The gap in r²SCAN is typically 20 to 30% too narrow, by our tests."], "structure": {"cell": {"a": 3.81, "c": 74.755}, "sites": [["Zn", "1a", 0, 0, 0], ["Zn", "1a", 0, 0, 0.0834], ["Zn", "1a", 0, 0, 0.1667], ["Zn", "1a", 0, 0, 0.2501], ["Zn", "1a", 0, 0, 0.3751], ["Zn", "1a", 0, 0, 0.5001], ["Zn", "1a", 0, 0, 0.6251], ["Zn", "1a", 0, 0, 0.7501], ["Zn", "1a", 0, 0, 0.8751], ["Zn", "1b", "1/3", "2/3", 0.0417], ["Zn", "1b", "1/3", "2/3", 0.2084], ["Zn", "1b", "1/3", "2/3", 0.3334], ["Zn", "1b", "1/3", "2/3", 0.4168], ["Zn", "1b", "1/3", "2/3", 0.5834], ["Zn", "1b", "1/3", "2/3", 0.6668], ["Zn", "1b", "1/3", "2/3", 0.8334], ["Zn", "1b", "1/3", "2/3", 0.9168], ["Zn", "1c", "2/3", "1/3", 0.1251], ["Zn", "1c", "2/3", "1/3", 0.2917], ["Zn", "1c", "2/3", "1/3", 0.4584], ["Zn", "1c", "2/3", "1/3", 0.5418], ["Zn", "1c", "2/3", "1/3", 0.7084], ["Zn", "1c", "2/3", "1/3", 0.7918], ["Zn", "1c", "2/3", "1/3", 0.9584], ["S", "1a", 0, 0, 0.0312], ["S", "1a", 0, 0, 0.1146], ["S", "1a", 0, 0, 0.198], ["S", "1a", 0, 0, 0.2813], ["S", "1a", 0, 0, 0.4063], ["S", "1a", 0, 0, 0.5313], ["S", "1a", 0, 0, 0.6563], ["S", "1a", 0, 0, 0.7813], ["S", "1a", 0, 0, 0.9063], ["S", "1b", "1/3", "2/3", 0.073], ["S", "1b", "1/3", "2/3", 0.2397], ["S", "1b", "1/3", "2/3", 0.3646], ["S", "1b", "1/3", "2/3", 0.448], ["S", "1b", "1/3", "2/3", 0.6146], ["S", "1b", "1/3", "2/3", 0.698], ["S", "1b", "1/3", "2/3", 0.8646], ["S", "1b", "1/3", "2/3", 0.948], ["S", "1c", "2/3", "1/3", 0.1563], ["S", "1c", "2/3", "1/3", 0.323], ["S", "1c", "2/3", "1/3", 0.4896], ["S", "1c", "2/3", "1/3", 0.573], ["S", "1c", "2/3", "1/3", 0.7396], ["S", "1c", "2/3", "1/3", 0.823], ["S", "1c", "2/3", "1/3", 0.9896]], "relaxed_in": "r²SCAN", "starting_structure": "a calculated one from the Materials Project"}, "values": {"sites": {"Zn1": {"Vzz_1e21_V_per_m2": 0.033, "asymmetry": 0.0, "Vzz_axis": "along c (towards a neighbouring S)", "isotope": "67Zn", "quadrupole_coupling_size_MHz": 0.097, "highest_NQR_line_MHz": 0.029}, "Zn2": {"Vzz_1e21_V_per_m2": 0.065, "asymmetry": 0.0, "Vzz_axis": "along c (towards a neighbouring S)", "isotope": "67Zn", "quadrupole_coupling_size_MHz": 0.192, "highest_NQR_line_MHz": 0.058}, "Zn3": {"Vzz_1e21_V_per_m2": 0.065, "asymmetry": 0.0, "Vzz_axis": "along c (towards a neighbouring S)", "isotope": "67Zn", "quadrupole_coupling_size_MHz": 0.192, "highest_NQR_line_MHz": 0.058}, "Zn4": {"Vzz_1e21_V_per_m2": 0.048, "asymmetry": 0.0, "Vzz_axis": "along c (towards a neighbouring S)", "isotope": "67Zn", "quadrupole_coupling_size_MHz": 0.141, "highest_NQR_line_MHz": 0.042}, "Zn5": {"Vzz_1e21_V_per_m2": -0.069, "asymmetry": 0.0, "Vzz_axis": "along c (towards a neighbouring S)", "isotope": "67Zn", "quadrupole_coupling_size_MHz": 0.203, "highest_NQR_line_MHz": 0.061}, "Zn6": {"Vzz_1e21_V_per_m2": -0.069, "asymmetry": 0.0, "Vzz_axis": "along c (towards a neighbouring S)", "isotope": "67Zn", "quadrupole_coupling_size_MHz": 0.204, "highest_NQR_line_MHz": 0.061}, "Zn7": {"Vzz_1e21_V_per_m2": -0.07, "asymmetry": 0.0, "Vzz_axis": "along c (towards a neighbouring S)", "isotope": "67Zn", "quadrupole_coupling_size_MHz": 0.206, "highest_NQR_line_MHz": 0.062}, "Zn8": {"Vzz_1e21_V_per_m2": -0.07, "asymmetry": 0.0, "Vzz_axis": "along c (towards a neighbouring S)", "isotope": "67Zn", "quadrupole_coupling_size_MHz": 0.206, "highest_NQR_line_MHz": 0.062}, "Zn9": {"Vzz_1e21_V_per_m2": -0.07, "asymmetry": 0.0, "Vzz_axis": "along c (towards a neighbouring S)", "isotope": "67Zn", "quadrupole_coupling_size_MHz": 0.206, "highest_NQR_line_MHz": 0.062}, "Zn10": {"Vzz_1e21_V_per_m2": -0.07, "asymmetry": 0.0, "Vzz_axis": "along c (towards a neighbouring S)", "isotope": "67Zn", "quadrupole_coupling_size_MHz": 0.207, "highest_NQR_line_MHz": 0.062}, "Zn11": {"Vzz_1e21_V_per_m2": -0.068, "asymmetry": 0.0, "Vzz_axis": "along c (towards a neighbouring S)", "isotope": "67Zn", "quadrupole_coupling_size_MHz": 0.2, "highest_NQR_line_MHz": 0.06}, "Zn12": {"Vzz_1e21_V_per_m2": 0.034, "asymmetry": 0.0, "Vzz_axis": "along c (towards a neighbouring S)", "isotope": "67Zn", "quadrupole_coupling_size_MHz": 0.099, "highest_NQR_line_MHz": 0.03}, "Zn13": {"Vzz_1e21_V_per_m2": 0.047, "asymmetry": 0.0, "Vzz_axis": "along c (towards a neighbouring S)", "isotope": "67Zn", "quadrupole_coupling_size_MHz": 0.14, "highest_NQR_line_MHz": 0.042}, "Zn14": {"Vzz_1e21_V_per_m2": 0.034, "asymmetry": 0.0, "Vzz_axis": "along c (towards a neighbouring S)", "isotope": "67Zn", "quadrupole_coupling_size_MHz": 0.101, "highest_NQR_line_MHz": 0.03}, "Zn15": {"Vzz_1e21_V_per_m2": 0.047, "asymmetry": 0.0, "Vzz_axis": "along c (towards a neighbouring S)", "isotope": "67Zn", "quadrupole_coupling_size_MHz": 0.137, "highest_NQR_line_MHz": 0.041}, "Zn16": {"Vzz_1e21_V_per_m2": 0.034, "asymmetry": 0.0, "Vzz_axis": "along c (towards a neighbouring S)", "isotope": "67Zn", "quadrupole_coupling_size_MHz": 0.1, "highest_NQR_line_MHz": 0.03}, "Zn17": {"Vzz_1e21_V_per_m2": 0.048, "asymmetry": 0.0, "Vzz_axis": "along c (towards a neighbouring S)", "isotope": "67Zn", "quadrupole_coupling_size_MHz": 0.14, "highest_NQR_line_MHz": 0.042}, "Zn18": {"Vzz_1e21_V_per_m2": -0.068, "asymmetry": 0.0, "Vzz_axis": "along c (towards a neighbouring S)", "isotope": "67Zn", "quadrupole_coupling_size_MHz": 0.202, "highest_NQR_line_MHz": 0.061}, "Zn19": {"Vzz_1e21_V_per_m2": 0.018, "asymmetry": 0.0, "Vzz_axis": "along c (towards a neighbouring S)", "isotope": "67Zn", "quadrupole_coupling_size_MHz": 0.052, "highest_NQR_line_MHz": 0.016}, "Zn20": {"Vzz_1e21_V_per_m2": 0.034, "asymmetry": 0.0, "Vzz_axis": "along c (towards a neighbouring S)", "isotope": "67Zn", "quadrupole_coupling_size_MHz": 0.102, "highest_NQR_line_MHz": 0.03}, "Zn21": {"Vzz_1e21_V_per_m2": 0.048, "asymmetry": 0.0, "Vzz_axis": "along c (towards a neighbouring S)", "isotope": "67Zn", "quadrupole_coupling_size_MHz": 0.141, "highest_NQR_line_MHz": 0.042}, "Zn22": {"Vzz_1e21_V_per_m2": 0.035, "asymmetry": 0.0, "Vzz_axis": "along c (towards a neighbouring S)", "isotope": "67Zn", "quadrupole_coupling_size_MHz": 0.102, "highest_NQR_line_MHz": 0.031}, "Zn23": {"Vzz_1e21_V_per_m2": 0.046, "asymmetry": 0.0, "Vzz_axis": "along c (towards a neighbouring S)", "isotope": "67Zn", "quadrupole_coupling_size_MHz": 0.137, "highest_NQR_line_MHz": 0.041}, "Zn24": {"Vzz_1e21_V_per_m2": 0.016, "asymmetry": 0.0, "Vzz_axis": "along c (towards a neighbouring S)", "isotope": "67Zn", "quadrupole_coupling_size_MHz": 0.049, "highest_NQR_line_MHz": 0.015}, "S1": {"Vzz_1e21_V_per_m2": 0.081, "asymmetry": 0.0, "isotope": "33S", "quadrupole_coupling_size_MHz": 0.137, "highest_NQR_line_MHz": 0.068}, "S2": {"Vzz_1e21_V_per_m2": 0.09, "asymmetry": 0.0, "isotope": "33S", "quadrupole_coupling_size_MHz": 0.152, "highest_NQR_line_MHz": 0.076}, "S3": {"Vzz_1e21_V_per_m2": 0.092, "asymmetry": 0.0, "isotope": "33S", "quadrupole_coupling_size_MHz": 0.155, "highest_NQR_line_MHz": 0.077}, "S4": {"Vzz_1e21_V_per_m2": 0.02, "asymmetry": 0.0, "isotope": "33S", "quadrupole_coupling_size_MHz": 0.033, "highest_NQR_line_MHz": 0.017}, "S5": {"Vzz_1e21_V_per_m2": 0.21, "asymmetry": 0.0, "isotope": "33S", "quadrupole_coupling_size_MHz": 0.347, "highest_NQR_line_MHz": 0.174}, "S6": {"Vzz_1e21_V_per_m2": 0.21, "asymmetry": 0.0, "isotope": "33S", "quadrupole_coupling_size_MHz": 0.347, "highest_NQR_line_MHz": 0.173}, "S7": {"Vzz_1e21_V_per_m2": 0.21, "asymmetry": 0.0, "isotope": "33S", "quadrupole_coupling_size_MHz": 0.345, "highest_NQR_line_MHz": 0.172}, "S8": {"Vzz_1e21_V_per_m2": 0.2, "asymmetry": 0.0, "isotope": "33S", "quadrupole_coupling_size_MHz": 0.343, "highest_NQR_line_MHz": 0.172}, "S9": {"Vzz_1e21_V_per_m2": 0.2, "asymmetry": 0.0, "isotope": "33S", "quadrupole_coupling_size_MHz": 0.342, "highest_NQR_line_MHz": 0.171}, "S10": {"Vzz_1e21_V_per_m2": 0.2, "asymmetry": 0.0, "isotope": "33S", "quadrupole_coupling_size_MHz": 0.343, "highest_NQR_line_MHz": 0.172}, "S11": {"Vzz_1e21_V_per_m2": 0.21, "asymmetry": 0.0, "isotope": "33S", "quadrupole_coupling_size_MHz": 0.347, "highest_NQR_line_MHz": 0.174}, "S12": {"Vzz_1e21_V_per_m2": 0.084, "asymmetry": 0.0, "isotope": "33S", "quadrupole_coupling_size_MHz": 0.141, "highest_NQR_line_MHz": 0.071}, "S13": {"Vzz_1e21_V_per_m2": 0.02, "asymmetry": 0.0, "isotope": "33S", "quadrupole_coupling_size_MHz": 0.034, "highest_NQR_line_MHz": 0.017}, "S14": {"Vzz_1e21_V_per_m2": 0.083, "asymmetry": 0.0, "isotope": "33S", "quadrupole_coupling_size_MHz": 0.14, "highest_NQR_line_MHz": 0.07}, "S15": {"Vzz_1e21_V_per_m2": 0.018, "asymmetry": 0.0, "isotope": "33S", "quadrupole_coupling_size_MHz": 0.031, "highest_NQR_line_MHz": 0.016}, "S16": {"Vzz_1e21_V_per_m2": 0.083, "asymmetry": 0.0, "isotope": "33S", "quadrupole_coupling_size_MHz": 0.139, "highest_NQR_line_MHz": 0.07}, "S17": {"Vzz_1e21_V_per_m2": 0.016, "asymmetry": 0.0, "isotope": "33S", "quadrupole_coupling_size_MHz": 0.027, "highest_NQR_line_MHz": 0.014}, "S18": {"Vzz_1e21_V_per_m2": 0.21, "asymmetry": 0.0, "isotope": "33S", "quadrupole_coupling_size_MHz": 0.346, "highest_NQR_line_MHz": 0.173}, "S19": {"Vzz_1e21_V_per_m2": 0.012, "asymmetry": 0.0, "isotope": "33S", "quadrupole_coupling_size_MHz": 0.02, "highest_NQR_line_MHz": 0.01}, "S20": {"Vzz_1e21_V_per_m2": 0.084, "asymmetry": 0.0, "isotope": "33S", "quadrupole_coupling_size_MHz": 0.141, "highest_NQR_line_MHz": 0.07}, "S21": {"Vzz_1e21_V_per_m2": 0.02, "asymmetry": 0.0, "isotope": "33S", "quadrupole_coupling_size_MHz": 0.034, "highest_NQR_line_MHz": 0.017}, "S22": {"Vzz_1e21_V_per_m2": 0.083, "asymmetry": 0.0, "isotope": "33S", "quadrupole_coupling_size_MHz": 0.139, "highest_NQR_line_MHz": 0.07}, "S23": {"Vzz_1e21_V_per_m2": 0.017, "asymmetry": 0.0, "isotope": "33S", "quadrupole_coupling_size_MHz": 0.029, "highest_NQR_line_MHz": 0.015}, "S24": {"Vzz_1e21_V_per_m2": 0.008, "asymmetry": 0.0, "isotope": "33S", "quadrupole_coupling_size_MHz": 0.014, "highest_NQR_line_MHz": 0.007}}}, "ground_state": {"method": "r²SCAN", "program": "dft", "energy_above_hull_meV_per_atom": 0, "magnetic_order": "none"}, "run_times": {"this_property": ["r²SCAN single point with electric field gradients (48 atoms, 100 k-points): 68 s on 16 vCPUs (Intel Xeon)."]}}